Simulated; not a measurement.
{"formula": "CuHg2GaS4", "space_group": "I-4", "property": "lattice thermal conductivity", "of": {"temperature_K": 600}, "method": {"name": "the phonons' Boltzmann equation with three-phonon, four-phonon and isotope scattering, and wave-like tunnelling between branches, on forces from r²SCAN", "program": "The DFT code, phono3py 4.13 and FourPhonon 1.3, with our own scripts for the force constants", "known_error": "In our tests near 300 K, some in PBEsol, crystals that were too anharmonic for this method or had imaginary modes came out at 0.3 to 4 times the measured value."}, "notes": ["The crystal is taken as perfectly ordered, and any mixing of its elements on one kind of site, as in a solid solution, would usually lower the conductivity, and greatly if their masses differ widely.", "An element's sites are numbered in the order in which the structure lists them.", "Wavevectors q are in the reciprocal axes of the conventional cell.", "The values leave out spin–orbit coupling.", "The remaining notes are on the crystal's structure and ground state.", "r²SCAN puts Cu's and Ag's filled d levels too high, so such a compound's gap is typically 0.6 to 1.1 eV too narrow, and can close."], "caution": "Some of these results are doubtful; see the notes after them.", "values": {"conductivity_W_per_m_K": null}, "structure": {"cell": {"a": 5.661, "c": 10.972}, "sites": [["Cu", "2a", 0, 0, 0], ["Hg", "2b", 0, 0, 0.5], ["Hg", "2c", 0, 0.5, 0.25], ["Ga", "2d", 0, 0.5, 0.75], ["S", "8g", 0.2075, 0.2506, 0.8758]], "relaxed_in": "r²SCAN", "starting_structure": "a calculated one from the Alexandria database"}, "ground_state": {"method": "r²SCAN", "program": "dft", "energy_above_hull_meV_per_atom": 17, "magnetic_order": "none"}, "notes_on_the_results": {"notes": ["The conductivity isn't settled, since in displacements as large as thermal motion's at 600 K the cubic forces are 34.3% of the harmonic ones, and we trust force constants of the lattice at rest only up to 30%. The fitted force constants give no imaginary phonon.", "Its phonons' widths are on average 9.4% of their frequencies, where we trust this perturbation theory only up to 8%. Without four-phonon scattering, whose calculated rates are unsure once they are so high, the mean width would be 5.6%. The solution itself came to 0.49 W/(m K), as a mean over directions. That and the figures below may be far off, and count as no values. In our tests, crystals that were too anharmonic mostly came out at 0.4 to 0.9 times their measured conductivities, but CuI at 4 times. The force constants were fitted to the forces in 178 randomly displaced supercells, without the long-range forces of Born charges, for which the crystal's gap in r²SCAN is too narrow.", "By direction, the solution came to 0.49 W/(m K) in the plane of a and b, and 0.48 along c.", "The heat capacity is 1.85 MJ/(m³ K). In displacements as large as classical thermal motion's, the cubic forces are 34% of the harmonic ones. The strongest bonds set that figure, which says little of a loosely held atom. Over all the modes, most of which carry little heat, the phonons' widths are on average 9.4% of their frequencies, and would be 5.6% without four-phonon scattering. Four-phonon collisions make 45% of the scattering of those that carry the heat.", "Half of the heat is carried by phonons below 20 cm⁻¹, and nine tenths below 98, in a spectrum that reaches 353 and whose widest gap runs from 151 to 207. Half is carried by free paths of over 15 nm, in modes that hold 0.22% of the heat capacity. Half is carried by phonons that are faster than 1.6 km/s, and half by those that live longer than 8.2 ps. These medians follow whichever modes still carry the heat, so more scattering can raise them.", "By frequency, in steps of 20 cm⁻¹ from zero, the shares of the heat are 42, 27, 12, 3, 6, 3, 1 and 1%, with 5% above 160. By branch, counted from the lowest at each wavevector, the first 6 carry 27, 26, 15, 3, 4 and 5%, and the other 18 together 18%.", "These are the 8 modes with the largest shares of the heat on this mesh of 1,210 wavevectors, each with its number of equivalent wavevectors, its frequency, speed and lifetime, and their joint share: branch 3 at q = (1/11, 0, 0), ×4, 20 cm⁻¹, 3.7 km/s, 14 ps, 7.6%; branch 1 at q = (1/11, 0, 0), ×4, 11 cm⁻¹, 2.0 km/s, 39 ps, 6.5%; branch 2 at q = (1/11, 0, 0), ×4, 12 cm⁻¹, 2.0 km/s, 35 ps, 5.5%; branch 1 at q = (0, 0, 1/5), ×2, 13 cm⁻¹, 2.0 km/s, 49 ps, 4.8%; branch 2 at q = (0, 0, 1/5), ×2, 13 cm⁻¹, 2.0 km/s, 49 ps, 4.8%; branch 2 at q = (1/11, 0, 1/5), ×8, 18 cm⁻¹, 1.9 km/s, 16 ps, 4.4%; branch 1 at q = (1/11, 1/11, 0), ×4, 11 cm⁻¹, 1.5 km/s, 52 ps, 3.9%; branch 1 at q = (1/11, 0, 1/5), ×8, 11 cm⁻¹, 1.3 km/s, 30 ps, 3.8%. The modes nearest Γ also stand for the longer waves that the mesh misses, so their shares, and those of the lowest frequencies, depend on the mesh. The four-phonon rates are sampled at random, so the lifetime and share of a mode that is scattered mostly that way can be far off.", "It would be 82% higher without four-phonon scattering, the same with one isotope of each element, and the same by relaxation times, which treat every collision as resisting the flow. Tunnelling between modes gives 30% of it, or 0.15 W/(m K), which is left out of the shares of the heat above. Our own correction for the longest sound waves, which phono3py's mesh samples poorly, gives 14% of the conductivity. In grains of 100 nm, whose walls scatter every phonon, it is 0.41 W/(m K), or 84% as much. Of the heat in those grains, tunnelling aside, half is carried below 28 cm⁻¹ and nine tenths below 104, and the lowest three branches carry 59%. With the bulk crystal's tunnelling, the conductivity within such a grain is 0.42 W/(m K) along a, 0.42 along b and 0.38 along c. Tunnelling isn't calculated again for the mean values without four-phonon scattering, with one isotope of each element and in grains, but is held at 0.15 W/(m K).", "By the fitted force constants, the lowest optical mode at Γ is 36 cm⁻¹, moving the atoms mostly perpendicular to c, with 88% of its kinetic energy on Hg (47% on Hg2 and 41% on Hg1); and the lowest mode of the waves that double the cell, at q = (1/2, 1/2, 0), is 26 cm⁻¹, with 92% of its kinetic energy on Hg (49% on Hg1 and 44% on Hg2). Under 40 cm⁻¹ the fit can be off by tens of cm⁻¹, and can hide a weak instability.", "At 600 K its phonons are strongly damped. Heat then also shifts their frequencies, which is left out, and can change the value by a third or more.", "A separate calculation of its harmonic spectrum, by frozen waves, found no imaginary mode at its own wavevectors."]}, "run_times": {"this_property": ["Drawing of randomly displaced supercells: 2 s on 4 vCPUs (AMD EPYC).", "r²SCAN single point, 182 runs: from 11 s (24 atoms, 32 k-points) to 43 s (40 atoms, 60 k-points) on 16 vCPUs (AMD EPYC), summing to 65 min.", "phono3py and FourPhonon, phonon Boltzmann transport with three-phonon scattering and randomly sampled four-phonon processes, after a fit of force constants to given forces (8 atoms, 1,210 three-phonon q-points): 2.1 min on 16 vCPUs (Intel Xeon).", "Together these used 18 vCPU-hours."]}}